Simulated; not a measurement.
{"material": "amorphous SiO₂/largely crystalline HfO₂ with an oxide layer of 50% P and 50% Zr", "family": "dipole layers between amorphous silica and largely crystalline hafnia", "design": {"dopant": "Zr", "codopant": "P", "share": 50}, "added_cations_1e14_per_cm2": {"P": 3.63, "Zr": 3.63}, "method": "Learned potentials made this structure. NEP89 quenched the two films, and PET-MAD relaxed them, and then, with every mass set to 25 u, melted the middle of the stack at 5000 K, held it at 3200 K for 4.5 ps, cooled it to 1400 K in 9 ps and then to 100 K, and relaxed it. r²SCAN at 500 eV (PAW, Γ point, dipole correction) then relaxed it for up to 12 steps, towards 0.12 eV/Å. Atoms tagged 0 stayed where the potentials put them, and those tagged 2 moved as one body. The undoped stacks' and crystalline oxides' values were calculated beforehand in the DFT code, with the same PAW files. A threshold shift is the vacuum step of a blank, which is the same stack with a layer of HfO₂, less this stack's. In trials with P alone, no chain of bonds joined the silica to the hafnia in 3 of 16 cells. The shift of such a cell is that of two separate faces with the oxide between them, and not of a bonded gate stack.", "check_against_measurements": "This method missed its check: for six elements, differences between mean shifts were 0.32 V off, where 0.25 was allowed and predicting no change gives 0.44. That supports a large change's direction, and not its size. The other quantities are unchecked. No measured shift was compared for P. No measured shift was compared for Zr.", "limits": "There is no silicon channel, gate metal or fixed charge, and the layer was put at the interface by hand. The potentials have no explicit long-range electrostatics. PET-MAD's energies favour large dipoles more than r²SCAN's do, so it probably exaggerates differences between layers. The slab's free faces can set its gap. The melt's height is fixed by an assumed volume for each oxide, which the added thickness mostly repeats.", "note": "This is one small glass. Its step scatters from glass to glass by 0.6 to 1.2 V, depending on the layer, so only the mean of many is a prediction. A state's shares are as the DFT code divides it among the atoms, and another division would give other shares.", "zero_of_the_shifts": "The blank only adds HfO₂ to HfO₂, which should shift nothing, yet its vacuum step lies 0.26 ± 0.05 V from that of the stack with no layer, for an unknown cause. So the zero of these shifts is unsure by about that much, and those from the blank were mostly more negative than the measured ones.", "threshold_shift_of_all_cells_V": {"mean": -0.347, "standard_error": 0.082, "cells": 127, "mean_from_the_stack_with_no_layer": -0.082}, "r2SCAN": {"vacuum_step_hafnia_less_silica_eV": -2.143, "slab_gap_eV": 4.021, "highest_filled_state_shares": {"Si": 0.02, "O": 0.95, "Hf": 0.0, "Zr": 0.03, "P": 0.0}, "lowest_empty_state_shares": {"Si": 0.0, "O": 0.39, "Hf": 0.61, "Zr": 0.0, "P": 0.0}, "threshold_shift_V": 1.291, "largest_force_left_eV_per_angstrom": 0.103, "dopants": {"P": {"effective_coordination_number": 3.9, "oxygen_bond_angstrom": 1.536, "share_of_its_oxygens_on_Si": 0.13, "share_of_its_oxygens_on_Hf": 0.4}, "Zr": {"effective_coordination_number": 4.9, "oxygen_bond_angstrom": 2.063, "share_of_its_oxygens_on_Si": 0.22, "share_of_its_oxygens_on_Hf": 0.5}}, "Si_O_Si_bridges": 45, "oxygens_on_one_Si": 7, "O_O_bonds": 0}, "structure_from_the_learned_potentials": {"cell_angstrom": [10.5, 10.5, 30.0], "elements": "Si O Si O O O O O O Si O O O O Si Si O Si O Si O O O O Si O Si Si O O Si O O Si Si Si O O O Si O Si O O O Si Si Si Si O O O O O O O O O O O Si Si O O Si O O Si O O O O O O O Hf Hf O O Hf O O O Hf O O Hf O Hf O O Hf O Hf O O Hf Hf O O Hf O O Hf O O O O Hf Hf Hf O O O O O Hf O Hf O O O O O O O O Hf Hf O O O Hf Hf Hf O O O O O O Hf Hf O Zr O Zr O O O O O O O P O O Zr O O O P O O P P Zr O O O", "tags": "00010100001101010001111001111001111101100101001000011001000111011110001111212111112121212121211111221211212122221112212222211211122122121222122211111111111111111111111111", "positions_angstrom": [[9.522, 5.212, 6.537], [1.116, 10.161, 7.747], [8.882, 2.516, 6.53], [2.73, 0.189, 9.653], [2.77, 6.05, 5.704], [8.113, 2.799, 12.571], [8.828, 3.955, 5.753], [6.67, 3.954, 9.103], [2.35, 8.626, 5.822], [1.227, 9.735, 6.158], [0.292, 6.847, 13.05], [8.748, 5.431, 12.174], [7.623, 1.512, 6.263], [4.267, 8.437, 10.02], [9.323, 7.994, 6.476], [3.266, 4.454, 9.304], [2.025, 3.406, 5.442], [4.542, 7.228, 8.987], [2.175, 1.933, 7.493], [5.171, 9.476, 15.961], [8.516, 1.175, 10.573], [0.735, 1.922, 9.612], [4.068, 8.994, 17.269], [5.944, 7.46, 8.169], [6.15, 8.318, 6.789], [4.304, 9.493, 14.563], [9.459, 6.904, 12.127], [0.015, 8.173, 9.515], [5.126, 0.493, 16.851], [8.635, 5.38, 7.904], [1.447, 2.0, 6.035], [7.333, 9.296, 10.513], [6.125, 2.062, 11.022], [7.156, 9.108, 12.136], [9.269, 3.972, 12.685], [0.43, 3.385, 10.338], [1.71, 0.561, 5.315], [4.213, 3.174, 9.646], [5.693, 8.563, 12.56], [3.375, 7.465, 6.273], [9.518, 6.581, 5.694], [7.488, 1.554, 11.769], [7.717, 8.217, 6.369], [4.182, 5.781, 9.662], [3.365, 7.484, 7.898], [2.111, 4.739, 6.418], [2.898, 9.244, 10.42], [8.258, 4.146, 8.88], [6.875, 0.624, 7.429], [3.033, 4.495, 7.714], [9.944, 7.774, 7.983], [7.295, 0.19, 12.66], [0.166, 3.417, 11.972], [5.924, 9.937, 6.881], [8.842, 2.826, 8.128], [9.931, 9.638, 9.891], [4.935, 7.755, 5.817], [0.576, 4.932, 6.916], [10.242, 9.147, 5.788], [1.601, 8.324, 9.951], [8.458, 10.249, 9.817], [5.738, 2.658, 9.561], [5.98, 1.523, 8.421], [9.851, 7.121, 10.546], [4.141, 8.709, 13.1], [9.477, 4.114, 9.988], [8.345, 8.063, 12.555], [1.67, 0.915, 8.645], [10.326, 1.927, 6.158], [8.086, 10.448, 8.274], [1.801, 4.283, 10.031], [3.209, 9.548, 12.004], [6.608, 0.462, 19.2], [8.177, 8.676, 20.511], [1.412, 4.618, 24.681], [1.3, 10.458, 18.924], [8.417, 6.064, 23.151], [7.986, 6.802, 16.634], [1.447, 6.728, 20.95], [8.845, 4.946, 19.056], [8.442, 9.613, 17.436], [1.398, 1.346, 20.899], [6.66, 2.228, 22.675], [10.012, 2.412, 20.542], [1.405, 2.175, 24.618], [6.498, 7.857, 18.382], [3.16, 3.471, 24.257], [8.928, 4.008, 17.347], [6.662, 3.478, 24.261], [3.691, 6.56, 18.833], [4.915, 9.869, 24.677], [3.266, 2.266, 20.563], [10.158, 7.47, 22.66], [3.352, 7.508, 20.572], [8.401, 1.017, 21.039], [10.478, 4.169, 19.908], [8.522, 10.269, 19.424], [4.663, 10.113, 18.95], [6.665, 10.198, 22.864], [8.417, 9.876, 24.675], [6.486, 2.205, 20.363], [3.165, 4.942, 22.865], [1.514, 3.187, 17.192], [6.687, 7.306, 20.448], [10.161, 10.197, 22.854], [5.762, 2.952, 18.444], [3.159, 2.221, 22.67], [3.248, 6.763, 15.724], [4.915, 0.812, 23.155], [10.164, 8.724, 24.243], [1.412, 0.809, 23.143], [10.153, 2.224, 22.664], [10.49, 9.423, 20.039], [4.778, 0.946, 20.943], [8.562, 6.227, 21.04], [8.413, 2.182, 24.627], [4.915, 6.06, 23.154], [8.732, 1.021, 15.883], [3.166, 8.723, 24.248], [6.675, 7.476, 22.669], [3.168, 7.469, 22.665], [3.166, 10.194, 22.857], [4.909, 4.621, 24.685], [9.735, 6.867, 18.676], [5.104, 8.705, 20.388], [1.414, 7.428, 24.613], [4.915, 3.525, 20.684], [10.115, 7.528, 20.567], [8.688, 3.027, 15.705], [8.424, 7.432, 24.626], [6.664, 4.948, 22.872], [3.146, 1.068, 18.863], [8.412, 0.816, 23.149], [1.414, 6.055, 23.147], [5.006, 4.905, 19.053], [4.907, 2.178, 24.631], [8.144, 3.293, 20.122], [4.92, 7.428, 24.624], [8.414, 4.626, 24.682], [10.163, 4.942, 22.861], [4.923, 6.192, 21.017], [6.67, 8.726, 24.253], [10.16, 3.472, 24.253], [1.415, 9.869, 24.668], [2.54, 7.485, 17.269], [9.165, 9.119, 15.223], [5.052, 2.501, 16.58], [3.15, 2.322, 15.507], [6.798, 10.019, 15.442], [5.788, 5.713, 17.184], [5.85, 7.903, 15.979], [2.737, 9.146, 19.581], [6.66, 2.938, 15.615], [3.322, 7.314, 13.217], [2.32, 4.276, 17.958], [10.073, 1.165, 18.91], [0.76, 7.09, 15.809], [9.776, 7.852, 16.771], [0.953, 9.068, 17.502], [3.754, 4.209, 17.355], [6.86, 5.507, 19.442], [1.762, 2.977, 15.536], [9.383, 4.154, 14.282], [2.605, 3.872, 19.425], [6.518, 7.033, 17.056], [8.235, 10.102, 15.927], [1.882, 6.362, 14.251], [0.52, 2.219, 15.234], [1.855, 4.361, 14.86], [1.606, 5.58, 17.82]]}, "structure_after_r2SCAN": {"cell_angstrom": [10.5, 10.5, 30.0], "elements": "Si O Si O O O O O O Si O O O O Si Si O Si O Si O O O O Si O Si Si O O Si O O Si Si Si O O O Si O Si O O O Si Si Si Si O O O O O O O O O O O Si Si O O Si O O Si O O O O O O O Hf Hf O O Hf O O O Hf O O Hf O Hf O O Hf O Hf O O Hf Hf O O Hf O O Hf O O O O Hf Hf Hf O O O O O Hf O Hf O O O O O O O O Hf Hf O O O Hf Hf Hf O O O O O O Hf Hf O Zr O Zr O O O O O O O P O O Zr O O O P O O P P Zr O O O", "tags": "00010100001101010001111001111001111101100101001000011001000111011110001111212111112121212121211111221211212122221112212222211211122122121222122211111111111111111111111111", "positions_angstrom": [[9.522, 5.212, 6.537], [1.116, 10.161, 7.747], [8.882, 2.516, 6.53], [2.736, 0.177, 9.626], [2.77, 6.05, 5.704], [8.154, 2.706, 12.673], [8.828, 3.955, 5.753], [6.67, 3.954, 9.103], [2.35, 8.626, 5.822], [1.227, 9.735, 6.158], [0.203, 6.775, 12.938], [8.653, 5.372, 12.092], [7.623, 1.512, 6.263], [4.252, 8.437, 10.011], [9.323, 7.994, 6.476], [3.273, 4.45, 9.301], [2.025, 3.406, 5.442], [4.542, 7.228, 8.987], [2.175, 1.933, 7.493], [5.052, 9.358, 15.83], [8.512, 1.16, 10.592], [0.744, 1.917, 9.621], [3.962, 8.848, 17.12], [5.944, 7.46, 8.169], [6.15, 8.318, 6.789], [4.176, 9.398, 14.453], [9.359, 6.851, 12.038], [-0.009, 8.161, 9.505], [4.98, 0.374, 16.71], [8.635, 5.38, 7.904], [1.447, 2.0, 6.035], [7.293, 9.303, 10.468], [6.15, 2.102, 11.035], [7.087, 9.074, 12.077], [9.253, 3.966, 12.663], [0.439, 3.384, 10.332], [1.71, 0.561, 5.315], [4.216, 3.167, 9.638], [5.625, 8.524, 12.479], [3.375, 7.465, 6.273], [9.518, 6.581, 5.694], [7.481, 1.524, 11.785], [7.717, 8.217, 6.369], [4.184, 5.78, 9.664], [3.365, 7.484, 7.898], [2.111, 4.739, 6.418], [2.865, 9.228, 10.377], [8.258, 4.146, 8.88], [6.875, 0.624, 7.429], [3.033, 4.495, 7.714], [9.944, 7.774, 7.983], [7.238, 0.144, 12.636], [0.155, 3.425, 11.964], [5.924, 9.937, 6.881], [8.842, 2.826, 8.128], [9.917, 9.621, 9.911], [4.935, 7.755, 5.817], [0.576, 4.932, 6.916], [10.242, 9.147, 5.788], [1.577, 8.297, 9.926], [8.451, 10.244, 9.813], [5.744, 2.661, 9.559], [5.98, 1.523, 8.421], [9.79, 7.087, 10.484], [4.062, 8.64, 12.989], [9.489, 4.106, 9.974], [8.252, 7.997, 12.477], [1.67, 0.915, 8.645], [10.326, 1.927, 6.158], [8.086, 10.448, 8.274], [1.815, 4.282, 10.048], [3.134, 9.536, 11.959], [6.462, 0.324, 19.012], [8.03, 8.527, 20.32], [1.246, 4.498, 24.472], [1.141, 10.315, 18.735], [8.252, 5.942, 22.942], [7.866, 6.642, 16.449], [1.289, 6.588, 20.755], [8.687, 4.793, 18.824], [8.344, 9.481, 17.258], [1.233, 1.208, 20.707], [6.495, 2.107, 22.466], [9.849, 2.273, 20.332], [1.24, 2.054, 24.409], [6.383, 7.714, 18.19], [2.995, 3.35, 24.048], [8.769, 3.792, 17.15], [6.496, 3.357, 24.052], [3.54, 6.424, 18.634], [4.75, 9.748, 24.468], [3.094, 2.139, 20.347], [9.993, 7.35, 22.451], [3.193, 7.373, 20.363], [8.242, 0.889, 20.838], [10.313, 4.023, 19.683], [8.375, 10.121, 19.24], [4.51, 10.0, 18.785], [6.5, 10.077, 22.655], [8.252, 9.754, 24.466], [6.33, 2.076, 20.139], [3.0, 4.821, 22.656], [1.388, 3.055, 16.917], [6.532, 7.168, 20.242], [9.996, 10.076, 22.645], [5.632, 2.826, 18.228], [2.994, 2.1, 22.46], [3.171, 6.637, 15.536], [4.75, 0.691, 22.946], [9.999, 8.603, 24.034], [1.247, 0.688, 22.934], [9.988, 2.104, 22.455], [10.334, 9.274, 19.844], [4.61, 0.818, 20.734], [8.407, 6.082, 20.834], [8.248, 2.062, 24.418], [4.75, 5.939, 22.945], [8.663, 0.881, 15.676], [3.001, 8.602, 24.038], [6.51, 7.355, 22.46], [3.003, 7.348, 22.456], [3.001, 10.073, 22.648], [4.744, 4.5, 24.476], [9.61, 6.704, 18.47], [4.95, 8.563, 20.188], [1.249, 7.306, 24.404], [4.747, 3.386, 20.457], [9.954, 7.379, 20.353], [8.598, 2.894, 15.462], [8.259, 7.311, 24.417], [6.498, 4.827, 22.663], [2.974, 0.94, 18.667], [8.247, 0.695, 22.94], [1.248, 5.934, 22.938], [4.861, 4.776, 18.838], [4.742, 2.057, 24.422], [7.983, 3.167, 19.924], [4.754, 7.307, 24.415], [8.249, 4.505, 24.473], [9.998, 4.821, 22.652], [4.762, 6.057, 20.817], [6.504, 8.604, 24.044], [9.995, 3.351, 24.044], [1.25, 9.748, 24.459], [2.415, 7.346, 17.062], [9.015, 8.962, 15.04], [4.947, 2.374, 16.351], [3.052, 2.181, 15.267], [6.675, 9.93, 15.33], [5.652, 5.583, 16.978], [5.749, 7.789, 15.792], [2.58, 9.022, 19.409], [6.564, 2.788, 15.401], [3.26, 7.229, 13.034], [2.181, 4.132, 17.713], [9.912, 1.018, 18.715], [0.688, 6.985, 15.612], [9.669, 7.693, 16.561], [0.82, 8.922, 17.321], [3.625, 4.075, 17.141], [6.703, 5.37, 19.246], [1.672, 2.854, 15.268], [9.368, 4.231, 14.249], [2.419, 3.712, 19.182], [6.398, 6.895, 16.86], [8.13, 9.979, 15.757], [1.825, 6.247, 14.042], [0.433, 2.107, 14.919], [1.813, 4.245, 14.622], [1.474, 5.438, 17.575]]}, "run_times": ["melt and quench of 2 cells with the learned potential PET-MAD, 64 runs (170 atoms): 2,089 to 5,265 s each on 4 vCPUs (AMD EPYC, Intel Xeon).", "r²SCAN relaxation, 128 runs (170 atoms): 126 to 1,198 s each on 16 vCPUs (AMD EPYC, Intel Xeon).", "HSE06 single point, 4 runs (170 atoms): 763 to 935 s each on 16 vCPUs (Intel Xeon)."]}